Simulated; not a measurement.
{"fragment": "SiCl2OC(CH3)(CHC(CH3)(O))", "formula": "SiC5H7O2Cl2", "face": "MnP-type RhSi(011)", "about": "Part of a network of reactions for the thermal atomic layer deposition of RhSi on itself. The slab was cut from the crystal at rev-vdW-DF2's lattice (a = 5.570, b = 3.107, c = 6.393 Å), and is 7.0 Å thick, with its lowest 50% of atoms held and Si outermost. In rev-vdW-DF2 it had the lowest surface energy of 38 endings of 9 low-index faces that aren't polar, each in its smallest cell, at chemical potentials midway between those of the film's equilibria with its two neighbouring solids. In rev-vdW-DF2's tests of this slab with Cl, CO and an adatom, a finer k-mesh than the energies' moved an energy of adsorption by up to 0.02 eV (1.2%), and more held layers by 0.05 eV (3.8%), where the percentages are of those energies' mean size. The film is taken to be this form of the crystal, though it may grow in another, or be amorphous.", "method": "Plane-wave PAW DFT. rev-vdW-DF2 made the structures and vibrations, from starts that learned potentials proposed, and r²SCAN+rVV10, optB88-vdW and RPBE are single points on those structures. optB88-vdW is close kin to rev-vdW-DF2, so their agreement shows little, and RPBE has no dispersion, so it binds large fragments too weakly. A star marks what is adsorbed. Each fragment is alone in its cell on a clean face, where a film that grows is crowded and rough. Energies are electronic, with no zero-point energy unless they say so. The slab is Rh48Si48, with its lowest 48 atoms held, in a cell of 1.58 nm² by 25 Å, with a dipole correction. Its k-mesh is 2×2 shifted for structures and 2×2 shifted for energies, which are extrapolated from a Gaussian smearing of 0.2 eV. Each energy had a search for lower electronic states. rev-vdW-DF2's also tested for a magnet, and the other methods have spin only where it found one. Free molecules and solids were relaxed in rev-vdW-DF2 too, in cells and meshes of their own, and each method has one cutoff for them and the slab. Atoms count as bonded within 1.22 times the sum of their covalent radii plus 0.1 Å, and hollows of different stacking aren't told apart. Wavenumbers are with the slab held still, so by the reduced mass the stretch of a bond to one of its atoms is too low, by up to about half where that atom is much the lighter.", "search": "The learned potential PET-MAD relaxed 112 starts, which were made by docking it at random sites. It then tried 96 changes to the lowest. Another learned potential relaxed 144 more starts. DFT relaxed 4 of the proposed structures.", "known_errors": ["Against 9 binding energies of H, O and small molecules on Ru, Rh and Ir, derived from measurements, the mean absolute error was 0.33 eV (29% of the mean size) in rev-vdW-DF2, 0.49 (43%) in r²SCAN+rVV10, 0.33 (29%) in optB88-vdW and 0.29 (25%) in RPBE. In rev-vdW-DF2, all of them were too strong. RPBE's error is mostly that of NH₃ and two alkanes, which it binds too weakly or not at all. In rev-vdW-DF2, 7 differences between them of over 0.2 eV (0.61 on average) were 25% off, and 100% had the right sign. So rev-vdW-DF2 missed our pass mark (0.2 eV and 25%, with differences under 50% off and 85% right in sign). Trends between faces are barely tested. No measured case had a halogen, a precursor or a large ligand, or was on Mo or a compound.", "A random 75 early fragments were searched again, about three times as hard and from another seed. In rev-vdW-DF2 that found a state over 0.1 eV lower (3% of a mean formation energy) in 6 of them, by at most 0.8 eV. The larger ones among them had had about 50 to 65 starts on PET-MAD, where later ones have 112."], "first_starts_that_became_something_else_on_PET-MAD": {"SiClOC(CH3)(CHC(CH3)(O))* + Cl*": 19, "cyclo[C(CH3)CHC(CH3)OSiClO]* + Cl*": 6, "acac* + SiCl2*": 3, "[CH3][C]([O])[CH]1[C]2([CH3])[O][Si]12([Cl])[Cl]*": 1, "others": 6}, "formation_energy_eV": {"reaction": "5 CH4(g) + 2 H2O(g) + SiH4(g) + 2 HCl(g) → SiCl2OC(CH3)(CHC(CH3)(O))* + 11.5 H2(g)", "rev-vdW-DF2": 0.39, "r²SCAN+rVV10": 0.72, "optB88-vdW": 0.14, "RPBE": 3.76, "range": "3.62 eV, 289% of their mean size (0.58 eV without RPBE)", "signs": "agree"}, "in_rev-vdW-DF2": {"bonded": "O to 1 Si; C to 1 Si; Si to 2 Rh; Cl to 1 Si", "bonds_to_the_slab_Å": {"O6–Si(s)": [1.71], "C9–Si(s)": [1.97], "Si15–Rh(s)": [2.32, 2.91], "Cl16–Si(s)": [2.41]}, "own_bonds_Å": {"C1–C5": 1.49, "C5–O6": 1.39, "C5–C7": 1.36, "C7–C9": 1.5, "C9–C10": 1.52, "C9–O14": 1.45, "O14–Si15": 1.66, "Si15–Cl16": 2.33, "Si15–Cl17": 2.09}, "bader_charge_e": -1.38, "bader_charges_e": {"C1": 0.03, "C5": 0.48, "O6": -1.33, "C7": -0.06, "C9": -0.08, "C10": 0.04, "O14": -1.31, "Si15": 2.13, "Cl16": -0.68, "Cl17": -0.71}, "work_function_eV": {"clean": 4.84, "with_it": 4.86}, "d_band_centre_of_the_bonded_atoms_when_clean_eV": -2.06, "largest_move_of_a_slab_atom_Å": 0.25, "poses_and_their_eV_above_it_on_the_structures_mesh": [["O to 1 Si; C to 1 Si; Si to 2 Rh; Cl to 1 Si", 0.0], ["O to 1 Si; C to 1 Si; Si to 2 Rh; Cl to 1 Si", 0.17], ["O to 1 Si; C to 1 Si; Si to 1 Rh; Cl to 1 Si", 0.22]], "structure_Å": "C1 0.00 0.00 2.69; H2 0.02 -0.67 3.57; H3 -0.53 0.93 2.96; H4 -0.56 -0.52 1.90; C5 1.40 0.27 2.25; O6 2.10 -0.88 1.92; C7 1.96 1.51 2.27; H8 1.28 2.32 2.54; C9 3.39 1.94 2.12; C10 3.71 3.16 2.98; H11 3.06 4.00 2.71; H12 4.75 3.46 2.83; H13 3.56 2.92 4.05; O14 4.31 0.89 2.51; Si15 4.99 -0.20 1.46; Cl16 7.19 0.21 2.11; Cl17 4.92 -2.04 2.46; Si(s) 2.20 -1.08 0.23; Si(s) 3.60 2.30 0.19; Rh(s) 4.23 0.09 -0.71; Rh(s) 6.24 -1.87 -0.57; Si(s) 8.21 -0.64 0.10"}, "doubts": ["Some of these results are doubtful; see the notes after them."], "notes_on_the_results": {"doubts": ["In DFT 1 of its 4 starts didn't stay whole, and the lowest of those became SiClOC(CH3)(CHC(CH3)(O))* + Cl*, so this minimum may be a high and short-lived one, whose energy is no guide to how strongly the face binds it."]}, "run_times": ["a search for a fragment's poses with the learned potential PET-MAD (113 atoms): 1,094 s on 16 vCPUs (Intel Xeon).", "relaxations with a learned potential, and not DFT (113 atoms): 29 s on one shared H100.", "rev-vdW-DF2 relaxation of a slab, 5 runs (96 to 113 atoms): 34 to 404 s each on 16 vCPUs (AMD EPYC, Intel Xeon).", "rev-vdW-DF2 single point on a slab, with a search for lower electronic states, 3 runs (96 to 113 atoms): 30 to 284 s each on 16 vCPUs (AMD EPYC).", "r²SCAN+rVV10 single point on a slab, with a search for lower electronic states, 2 runs (96 to 113 atoms): 138 to 270 s each on 16 vCPUs (AMD EPYC, Intel Xeon).", "optB88-vdW single point on a slab, with a search for lower electronic states, 2 runs (96 to 113 atoms): 26 to 45 s each on 16 vCPUs (AMD EPYC).", "RPBE single point on a slab, with a search for lower electronic states, 2 runs (96 to 113 atoms): 19 to 127 s each on 16 vCPUs (AMD EPYC, Intel Xeon).", "rev-vdW-DF2 force constants of an adsorbate by finite differences in the DFT code, 3 runs (113 atoms): 792 to 4,875 s each on 16 vCPUs (AMD EPYC, Intel Xeon)."]}